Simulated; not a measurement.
{"formula": "K2BaPaTe4", "space_group": "P2/m", "property": "electric field gradients and quadrupole couplings", "method": {"name": "r²SCAN+rVV10", "program": "dft", "known_error": "In our tests on 74 crystals, none a known magnet or with a U, 83 quadrupole couplings lay typically 10% from the measured ones, but small ones can be far off, and in four salts with nearly degenerate d orbitals Fe's Mössbauer splittings were mostly 1.6 to 3 times too large."}, "notes": ["The gradients are for atoms at rest. Vzz is the tensor's principal value of largest size. A coupling is the size of eQVzz/h, for the isotope's tabulated quadrupole moment Q (Stone, IAEA, INDC(NDS)-0833, 2021). A site's number counts its element's sites in the structure's order.", "Spin–orbit coupling is left out, which can move the gradients at and beside Pa and Te. In our tests it moved some heavy elements' by next to nothing, and Bi's in Bi₂Se₃ by over half.", "The gradients are those of the magnetic state, whose order, uneven filling of the orbitals or slight distortion can give a site a gradient or an asymmetry that the structure's symmetry forbids. Where it makes a site's atoms differ, the largest is given. An NQR line leaves out the hyperfine field of that order, which would split it.", "The remaining notes are on the crystal's structure and ground state.", "Few compounds of Pa have been made, so a missing competing phase is likelier than usual.", "A partly filled 5f shell has several states in r²SCAN, and a calculation can end in one that is up to 0.1 eV per atom above the lowest, with another gap and another ranking of the magnetic orders.", "With moments on an open 5f shell, the gap in r²SCAN+rVV10 was typically one to two thirds of HSE06's in our tests, both without spin–orbit coupling, which may narrow them.", "With spin–orbit coupling a gap in r²SCAN+rVV10 is usually too narrow, so it needn't be nearer the real one than the gap without.", "r²SCAN+rVV10 can choose the wrong magnetic order, or give one to a crystal that really has none."], "caution": "Some of these results are doubtful; see the notes after them.", "values": {"sites": {"K1": {"Vzz_1e21_V_per_m2": 0.45, "asymmetry": 0.79, "Vzz_axis": "along b", "isotope": "39K", "quadrupole_coupling_size_MHz": 0.654, "highest_NQR_line_MHz": 0.359}, "K2": {"Vzz_1e21_V_per_m2": -0.74, "asymmetry": 0.92, "Vzz_axis": "at 50° to its shortest bond (to Te)", "isotope": "39K", "quadrupole_coupling_size_MHz": 1.09, "highest_NQR_line_MHz": 0.615}, "Ba": {"Vzz_1e21_V_per_m2": 4.56, "asymmetry": 0.93, "isotope": "137Ba", "quadrupole_coupling_size_MHz": 26.0, "highest_NQR_line_MHz": 14.8}, "Pa": {"Vzz_1e21_V_per_m2": null}, "Te1": {"Vzz_1e21_V_per_m2": 5.62, "asymmetry": 0.78}, "Te2": {"Vzz_1e21_V_per_m2": -9.74, "asymmetry": 0.25}}}, "structure": {"cell": {"a": 8.351, "b": 4.716, "c": 8.477, "beta": 108.39}, "sites": [["K", "1a", 0, 0, 0], ["K", "1e", 0.5, 0.5, 0], ["Ba", "1f", 0, 0.5, 0.5], ["Pa", "1g", 0.5, 0, 0.5], ["Te", "2m", 0.2738, 0, 0.7242], ["Te", "2n", 0.2857, 0.5, 0.2845]], "relaxed_in": "r²SCAN+rVV10", "starting_structure": "a calculated one from the Alexandria database"}, "ground_state": {"method": "r²SCAN+rVV10", "program": "dft", "energy_above_hull_meV_per_atom": 29, "magnetic_order": "antiferromagnetic"}, "notes_on_the_results": {"notes": ["In 10²¹ V/m², Vzz comes out as −16.7 (asymmetry 0.47) at Pa. That isn't given as a value, since the f shell may be partly filled, and this calculation can't be relied on for which of its orbitals are filled.", "Where the asymmetry is near 1, Vzz's sign and axis say little.", "The remaining notes are on the crystal's structure and ground state.", "The ground state's moments on protactinium are the spins alone, without the orbital moments that spin–orbit coupling brings. The real moments on protactinium, and their order, may be quite different, or they may vanish."]}, "run_times": {"this_property": ["r²SCAN+rVV10 single point with electric field gradients (16 atoms, 70 k-points, spin-polarised): 3.6 min on 16 vCPUs (AMD EPYC)."]}}